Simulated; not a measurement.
{"formula": "TaO2", "space_group": "P4_2/mnm", "property": "optical response and colour of a metal", "method": {"name": "r²SCAN", "program": "dft", "known_error": "In our tests on 21 metals, its reflectance near 633 nm missed the measured one by 4 percentage points in the median, but by 19 to 28 in copper, TiN and AuAl₂, and in an earlier test by 38 in VN."}, "notes": ["The spectrum is that of independent particles, without local fields or spin–orbit coupling. The free electrons' damping isn't calculated, but taken as 0.1 eV. The transitions between bands are smeared by 0.1 eV, and their lifetimes, which would smooth peaks and dips, are left out.", "The lowest plasmon is taken as the first energy at which ε₁ rises through zero with an ε₂ under 2, or under 5 if that zero is sharp. The strongest peak of energy loss can lie far higher.", "The remaining notes are on the crystal's structure and ground state.", "A real form can lie above another if it is made at high pressure or temperature. DFT can also misrank two forms, as r²SCAN puts rutile above anatase, and hcp Co above bcc."], "structure": {"cell": {"a": 4.963, "c": 2.852}, "sites": [["Ta", "2a", 0, 0, 0], ["O", "4f", 0.2849, 0.2849, 0]], "relaxed_in": "r²SCAN", "starting_structure": "a calculated one from the Materials Project"}, "values": {"unscreened_plasma_energy_of_free_electrons_eV": 4.97, "least_unscreened_plasma_energy_over_polarisations_eV": 2.98, "polarisation_of_plasmon_and_onset": "along c", "lowest_plasmon_eV": 3.44, "interband_onset_eV": null, "width_of_clear_window_above_plasmon_eV": 0.94, "reflectance_percent": {"450 nm": 36, "550 nm": 36, "633 nm": 36, "650 nm": 36}, "permittivity_at_633_nm": {"ε1": -1.5, "ε2": 1.4}, "interband_ε2": {"0.5 eV": 2.3, "0.75 eV": 0.64, "1 eV": 0.68, "1.25 eV": 0.77, "1.5 eV": 1.1, "2 eV": 1.1, "3 eV": 0.29, "5 eV": 3.0}, "plasmonic_quality_−ε1/ε2_at_633_nm": 1.1, "colour_CIELAB": {"L*": 67, "a*": 0, "b*": 0, "C*": 1}, "sunlight_absorbed_by_an_opaque_piece_percent": 53, "daylight_through_a_10_nm_film_percent": 72, "width_of_hyperbolic_range_eV": 1.93, "absorption_of_a_small_sphere_in_water_um2_per_um3": {"400 to 700 nm": 33, "700 to 1350 nm": 14}, "mean_interband_ε2_from_800_to_2500_nm": 0.85}, "ground_state": {"method": "r²SCAN", "program": "dft", "energy_above_hull_meV_per_atom": 84, "magnetic_order": "none"}, "notes_on_the_results": {"notes": ["A reflectance is a flat surface's at normal incidence, and the colour is that of its mirror reflection in daylight. They and ε are means over polarisations. The film is free-standing, and the sunlight is AM1.5G. The sphere is far smaller than the wavelength, and a value for a range is a mean over photon energy.", "The crystal is so anisotropic that the film is calculated from the whole tensor of ε, and not from its mean. The film's value is the daylight that passes through flat grains which are much wider than the wavelength, averaged over all their orientations, for unpolarised light that falls face on. A single crystal 10 nm thick would pass 55 to 88%, depending on its orientation. A film whose grains are far smaller than its thickness would pass 68%, by Bruggeman's effective medium. We haven't tested either model of the grains against a measured film, and grains of a size between them can give a value outside both.", "The free electrons' plasma energy is 4.97 eV (3.0 across c and 7.5 along c). The plasmon is given for light polarised along c, where the crystal conducts best. With the transitions between bands, the lowest plasmon lies at 3.44 eV, where that polarisation's ε₁ rises through zero and ε₂, with the free electrons' part, is 0.33. By axis, the lowest plasmons are: 1.27 eV across c and 3.44 eV along c.", "Up to 8 eV, the mean ε₂ of the transitions between bands has local peaks of 1.2 at 1.6 eV and 7.1 at 6.6 eV. For light polarised along c, the ε₂ of the transitions between bands is already over 1 at 0.3 eV, the lowest energy that is looked at, so no onset is given. But it falls under 1 higher up. Counting only energies below 5 eV, it stays there longest from 2.12 eV, and that stretch ends at 4.37 eV. It stays under 1 from the plasmon up to 4.37 eV, which is a clear window of 0.94 eV.", "At 633 nm, by axis, ε is 3.1 + 1.1i across c and −11 + 2.0i along c. Depending on the polarisation, it reflects 9% across c and 90% along c, a contrast of 81 points.", "Between 0.5 and 5 eV, a small sphere of it in water absorbs with its most prominent peak at 2.72 eV, where its cross-section for each volume is 151 μm² per μm³ and ε is −3.5 + 0.65i for the polarisation that absorbs most. The sphere's plasmon needs ε₁ near −3.5 and a small ε₂.", "From 1.41 eV to 3.34 eV the crystal is hyperbolic: ε₁ is negative for one polarisation and positive for another, and in both larger in size than ε₂. The loss matters least at 2.68 eV, where ε is 3.9 + 0.54i across c and −3.7 + 0.69i along c. Its lower end is set by the positive ε₁, where ε is 1.0 + 1.0i across c. Its upper end is set by the negative ε₁, where ε is −0.34 + 0.34i along c.", "The remaining notes are on the crystal's structure and ground state.", "Another structure of this formula, in space group I4_1/a, lies 44 meV per atom below the crystal."]}, "run_times": {"this_property": ["r²SCAN single point with independent-particle optics (6 atoms, 792 k-points, 34 empty bands): 5.5 min on 4 vCPUs (AMD EPYC)."]}}